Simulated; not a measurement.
{"formula": "CdH2Se2O8", "space_group": "P2_1/c", "property": "relaxed structure and formation energy", "method": {"name": "r²SCAN", "program": "dft", "known_error": "On oxides and halides in our tests, it missed measured formation enthalpies by 0.07 eV per atom and volumes by 1% on average. Its competing phases and elements may have used any of our builds. Put on one zero, their energies agreed within 0.13 meV per atom in nine of ten, but about one magnetic run in fifty ended in another state."}, "notes": ["A learned potential took the relaxation's first steps, and DFT finished it. No distortion of lower symmetry was looked for, except any that an order of spins or orbitals brings, so the crystal may be unstable against one.", "The hull is built from a list of measured and predicted phases of these elements, in the same method. Most of those were relaxed by a learned potential and then loosely by DFT, which in a few left the potential's cell as it was.", "A label such as H1 counts that element's sites, in the structure's order.", "The formation energy is relative to hcp Cd, H₂ molecules, trigonal Se and O₂ molecules.", "Our list of phases has no other structure of this formula, so none was compared.", "The gap in r²SCAN is typically 20 to 30% too narrow, by our tests."], "values": {"formation_energy_eV_per_atom": -0.864, "energy_above_hull_meV_per_atom": 11, "cohesive_energy_eV_per_atom": 3.44, "band_gap_eV": 3.63, "gap_is_direct": false, "least_direct_gap_eV": 3.65, "density_g_per_cm3": 3.75, "volume_Å3_per_atom": 13.63, "magnetic_order": "none", "dimensions_of_bonding": 3, "is_polar": false, "nearest_neighbours_Å": {"H–O": 0.99, "Se–O": 1.61, "Cd–O": 2.25}, "neighbours": {"Cd": "6 O at 2.25 to 2.32 Å [CdO₆ octahedron, angles 82 to 101°]", "H1": "1 O at 1.00 Å, facing 1 O at 1.64 Å (O–H···O 165°)", "H2": "1 O at 0.99 Å, facing 1 O at 1.81 Å (O–H···O 168°)", "Se1 and Se2": "4 O at 1.61 to 1.72 Å [SeO₄ tetrahedron, angles 104 to 118°]", "O1, O2, O3, O5 and O8": "1 Se at 1.61 to 1.65 Å and 1 Cd at 2.25 to 2.32 Å (Se–O–Cd 128 to 136°)", "O4": "1 H at 1.64 Å (bonded to another atom), 1 Se at 1.65 Å and 1 Cd at 2.29 Å (Se–O–Cd 128°)", "O6 and O7": "1 H at 0.99 to 1.00 Å and 1 Se at 1.72 Å"}, "lowest_mixture_of_other_formulas": [{"formula": "CdSeO4·H2O", "space_group": "P2_1/c", "share_of_atoms": 0.692, "formation_energy_eV_per_atom": -1.026, "structure_is_from": "the Materials Project"}, {"formula": "SeO2", "space_group": "P4_2/mbc", "share_of_atoms": 0.231, "formation_energy_eV_per_atom": -0.705, "structure_is_from": "the Materials Project"}, {"formula": "O2", "space_group": "C2/m", "share_of_atoms": 0.077, "formation_energy_eV_per_atom": -0.028, "structure_is_from": "the Materials Project"}], "energy_above_that_mixture_meV_per_atom": 11}, "structure": {"cell": {"a": 7.038, "b": 10.537, "c": 10.18, "beta": 110.2}, "sites": [["Cd", "4e", 0.1323, 0.0278, 0.3041], ["H", "4e", 0.2936, 0.0344, 0.9057], ["H", "4e", 0.3187, 0.7189, 0.6965], ["Se", "4e", 0.1253, 0.1802, 0.9864], ["Se", "4e", 0.3423, 0.5761, 0.1522], ["O", "4e", 0.083, 0.1723, 0.1326], ["O", "4e", 0.0747, 0.6425, 0.6502], ["O", "4e", 0.193, 0.6022, 0.9923], ["O", "4e", 0.2105, 0.5207, 0.2455], ["O", "4e", 0.2205, 0.1842, 0.466], ["O", "4e", 0.3059, 0.0653, 1.0012], ["O", "4e", 0.4354, 0.7222, 0.2201], ["O", "4e", 0.4587, 0.5095, 0.8255]], "relaxed_in": "r²SCAN", "before_relaxation": {"source": "a calculated one from the Materials Cloud three-dimensional crystals database, as copied in the data set Massive Atomic Diversity", "space_group": "P2_1/c", "cell": {"a": 7.045, "b": 10.67, "c": 10.107, "beta": 109.76}, "sites": [["Cd", "4e", 0.1383, 0.0293, 0.3028], ["H", "4e", 0.2796, 0.0329, 0.8931], ["H", "4e", 0.2908, 0.722, 0.6914], ["Se", "4e", 0.1222, 0.18, 0.9835], ["Se", "4e", 0.3363, 0.5757, 0.1515], ["O", "4e", 0.0805, 0.173, 0.1328], ["O", "4e", 0.0827, 0.6441, 0.6535], ["O", "4e", 0.188, 0.5992, 0.989], ["O", "4e", 0.2018, 0.5159, 0.2442], ["O", "4e", 0.2183, 0.1848, 0.4631], ["O", "4e", 0.2979, 0.0649, 0.9936], ["O", "4e", 0.4168, 0.722, 0.2194], ["O", "4e", 0.4614, 0.5079, 0.8235]]}}, "notes_on_the_results": {"notes": ["Through its 6 O, Cd shares corners with 6 Se. Through its 4 O, each Se shares corners with 3 Cd.", "No moments survive from a start with parallel spins.", "The band gap is indirect, from the zone-boundary point k = (0.5, 0.5, −0.5) to Γ. The least direct gap lies at Γ. Here k is in the reciprocal axes of the conventional cell."]}, "run_times": {"relaxation_and_ground_state": ["The learned potential PET-MAD, first guess at the structure, which DFT may not use (52 atoms): 24 s on 4 vCPUs (AMD EPYC).", "r²SCAN single point, 2 runs (52 atoms): 20 s (20 k-points, spin-polarised) and 23 s (60 k-points) on 16 vCPUs (AMD EPYC).", "r²SCAN relaxation (52 atoms, 20 k-points, 6 steps): 26 s on 16 vCPUs (AMD EPYC).", "r²SCAN single point with band energies, 2 runs (52 atoms, 20 k-points): 26 s (bands at 25 k-points) and 42 s (bands at 51 k-points) on 16 vCPUs (AMD EPYC).", "Together these used 38 vCPU-minutes."]}}